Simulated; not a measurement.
{"formula": "Zr3NbAl8", "space_group": "R3m", "property": "Bader charges", "method": {"name": "r²SCAN, with Bader's analysis of the density", "program": "our DFT code", "known_error": "In our tests on over 100 crystals, our DFT code's and VASP's mean charges of an element differed by 0.01 e in the median, and by about 0.3 e at most, in perchlorates, where our DFT code's match a calculation with all the electrons."}, "notes": ["Sites are numbered by element in the order of the structure's list, and are given only where an element's atoms differ by 0.05 e or more.", "A Bader charge is not an oxidation state: in a salt it's usually smaller, and in an alloy it also counts how the atoms share the space.", "Our own script averages the atoms' charges, and gives any maximum of the density on a bond between two like atoms of a non-metal or metalloid to those atoms.", "Electrons between the atoms, as in an electride, count as an atom's unless the density has a maximum there."], "values": {"mean_charges_e": {"Zr": 0.99, "Nb": 0.16, "Al": -0.39}, "charges_of_unlike_sites_e": {"Zr1": 1.09, "Zr2": 0.93, "Zr3": 0.97, "Al1": -0.44, "Al2": -0.36, "Al3": -0.37, "Al4": -0.41}, "mean_basin_volumes_Å3": {"Zr": 16.9, "Nb": 20.2, "Al": 16.8}}, "structure": {"cell": {"a": 5.255, "c": 25.757}, "sites": [["Zr", "3a", 0, 0, 0], ["Zr", "3a", 0, 0, 0.1261], ["Zr", "3a", 0, 0, 0.503], ["Nb", "3a", 0, 0, 0.6255], ["Al", "3a", 0, 0, 0.3135], ["Al", "3a", 0, 0, 0.8138], ["Al", "9b", 0.1664, 0.8336, 0.8975], ["Al", "9b", 0.1668, 0.8332, 0.3964]], "relaxed_in": "r²SCAN", "starting_structure": "a calculated one from the Alexandria database"}, "ground_state": {"method": "r²SCAN", "program": "our DFT code", "energy_above_hull_meV_per_atom": 32, "magnetic_order": "none"}, "run_times": {"this_property": ["Our DFT code, r²SCAN single point with Bader charges (12 atoms, 500 k-points): 40 s on 4 vCPUs (AMD EPYC)."]}}